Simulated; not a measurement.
{"formula": "Ra4NpN5", "space_group": "I4", "property": "electric field gradients and quadrupole couplings", "method": {"name": "r²SCAN", "program": "dft", "known_error": "In our tests on 74 crystals, 83 quadrupole couplings of various elements lay typically 10% from the measured ones, and within 25% four times in five, though small ones can be far off."}, "notes": ["The gradients are for atoms at rest. Vzz is the tensor's principal value of largest size. A coupling is the size of eQVzz/h, for the isotope's tabulated quadrupole moment Q (Stone, IAEA, INDC(NDS)-0833, 2021). A site's number counts its element's sites in the structure's order.", "Spin–orbit coupling is left out, which can move the gradients at and beside Np. In our tests it moved some heavy elements' by next to nothing, and Bi's in Bi₂Se₃ by over half.", "We haven't compared a gradient at Ra with measurement, so the known error doesn't cover it.", "The remaining notes are on the crystal's structure and ground state.", "Nearly all the compounds of Ra from which the hull is built are copies of like elements' compounds, so a missing competing phase is likelier than usual.", "With spin–orbit coupling a gap in r²SCAN is usually too narrow, so it needn't be nearer the real one than the gap without."], "caution": "Some of these results are doubtful; see the notes after them.", "values": {"sites": {"Ra": {"Vzz_1e21_V_per_m2": 36.4, "asymmetry": 0.9}, "Np": {"Vzz_1e21_V_per_m2": null}, "N1": {"Vzz_1e21_V_per_m2": 0.24, "asymmetry": 0.0, "Vzz_axis": "along c (towards a neighbouring Np)", "isotope": "14N", "quadrupole_coupling_size_MHz": 0.119, "highest_NQR_line_MHz": 0.089}, "N2": {"Vzz_1e21_V_per_m2": -1.82, "asymmetry": 0.75, "Vzz_axis": "at right angles to c", "isotope": "14N", "quadrupole_coupling_size_MHz": 0.899, "highest_NQR_line_MHz": 0.844}}}, "structure": {"cell": {"a": 8.754, "c": 5.716}, "sites": [["Ra", "8c", 0.1011, 0.2963, 0], ["Np", "2a", 0, 0, 0.4844], ["N", "2a", 0, 0, 0.1025], ["N", "8c", 0.0813, 0.2211, 0.5038]], "relaxed_in": "r²SCAN", "starting_structure": "a guess, made by putting other elements into another crystal's structure, with its cell estimated from like compounds, by learned potentials and a fit to DFT's volumes"}, "ground_state": {"method": "r²SCAN", "program": "dft", "energy_above_hull_meV_per_atom": 36, "magnetic_order": "none"}, "notes_on_the_results": {"notes": ["In 10²¹ V/m², Vzz comes out as +50.2 (asymmetry 0.00) at Np. That isn't given as a value, since the f shell may be partly filled, and this calculation can't be relied on for which of its orbitals are filled.", "By Löwdin's projections, N1's p orbital along the axis of Vzz holds 1.32 electrons, and the two across it 1.36 each on average; N2's p orbital along the axis of Vzz holds 1.39 electrons, and the two across it 1.30 each on average. These counts move charge from anions to cations, so they compare only between sites with like neighbours, and to about 0.03 electron. In our tests an imbalance of under 0.2 electron followed the gradient poorly.", "Where the asymmetry is near 1, Vzz's sign and axis say little.", "The remaining notes are on the crystal's structure and ground state.", "At its size, the gap in r²SCAN is typically 20 to 40% too narrow, by our tests, and can be under half the real one."]}, "run_times": {"this_property": ["r²SCAN single point with electric field gradients (10 atoms, 180 k-points): 62 s on 4 vCPUs (Intel Xeon).", "r²SCAN single point (10 atoms, 180 k-points): 52 s on 4 vCPUs (Intel Xeon).", "Together these used 7.6 vCPU-minutes."]}}